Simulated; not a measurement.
{"formula": "Sr2EuOsO6", "space_group": "P2_1/c", "property": "band gap", "method": {"name": "HSE06, without phonons or spin–orbit coupling", "program": "dft", "known_error": "In our one test on a magnet of a 4d or 5d metal HSE06's gap was about 2 eV wider than the measured one, and in 44 magnetic insulators of 3d metals it missed by 0.7 eV on average."}, "notes": ["Whether the gap is direct is judged in the zone of the magnetic cell, which is twice as large as the crystal's primitive cell and folds its bands.", "Spin–orbit coupling, which is left out, splits a partly filled f shell, and may change this gap markedly.", "The remaining notes are on the crystal's structure and ground state.", "r²SCAN puts Eu's filled 4f levels too high, which narrows the gap of a compound of divalent Eu or closes it, and its volume can be 5% too small. It also binds trivalent Eu too weakly, by about 0.6 eV for each Eu atom beyond its usual error, in our test against measurement.", "The magnetic orders were compared without spin–orbit coupling, which is strong on Os, and can change which is lowest.", "r²SCAN can choose the wrong magnetic order, or give one to a crystal that really has none."], "caution": "Some of these results are doubtful; see the notes after them.", "structure": {"cell": {"a": 5.816, "b": 5.904, "c": 10.05, "beta": 124.8}, "sites": [["Sr", "4e", 0.2609, 0.0414, 0.7505], ["Eu", "2a", 0, 0, 0], ["Os", "2d", 0.5, 0, 0.5], ["O", "4e", 0.1881, 0.0248, 0.2709], ["O", "4e", 0.2731, 0.6919, 0.0418], ["O", "4e", 0.3591, 0.23, 0.0465]], "relaxed_in": "r²SCAN", "starting_structure": "a guess, made by putting other elements into another crystal's structure, and relaxing or resizing it with learned potentials"}, "values": {"band_gap_eV": 2.1, "gap_type": "direct", "least_direct_gap_eV": 2.1, "band_gap_with_spin_orbit_eV": null}, "ground_state": {"method": "r²SCAN", "program": "dft", "energy_above_hull_meV_per_atom": 0, "band_gap_eV": 0.09, "band_gap_with_spin_orbit_eV": 0.07, "magnetic_order": "antiferromagnetic"}, "notes_on_the_results": {"notes": ["HSE06 can hold up moments and open a false gap in a compound of a 4d or 5d metal that is really a metal, as many ruthenates and molybdates are.", "HSE06 with spin–orbit coupling isn't set up here for magnets. The change that the coupling makes in r²SCAN would leave a gap of 2.08 eV, but what it does to this partly filled shell there needn't hold in HSE06.", "The remaining notes are on the crystal's structure and ground state.", "Its Eu has a moment of about 6 μB, which marks it as trivalent, or nearly so. The real trivalent ion has no moment in its ground state, since its orbital moment, which is left out here, cancels its spin. r²SCAN also puts its one empty majority-spin 4f level at or just above the Fermi level, which closes any real gap or makes it far too narrow.", "The ground state's band edges weren't searched for again with spin–orbit coupling, so its gap with that may be too wide."]}, "run_times": {"this_property": ["HSE06 single point with band energies (40 atoms, 16 k-points, bands at 4 k-points, spin-polarised): 3.1 min on 32 vCPUs (Intel Xeon)."]}}